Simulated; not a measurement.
{"series": "one dangling bond's passivants (at H170, a dangling bond on N, backed by two Si) in a stack of Si₂N₂O on Si(001), by the passivant", "what_changes": "the passivant", "about": "These values are gathered from the members' own records, and the series may have further members that aren't given here. A pair of members is compared in the methods that have both. The methods disagree on it if two put it in opposite orders, each by more than any stated margin, and it's otherwise too close to tell if one is within that margin. Signs are counted likewise. A percentage is null where the mean size is within the margin. Agreement between methods doesn't show that they're right.", "quantities": [{"quantity": "the binding energy against the free atoms or radicals, in eV, with the Fermi level at mid-gap in Si", "methods_and_checks": ["Plane-wave PAW DFT, with waves that fade out about a cutoff of 510 eV and end at 561, the one k-point (¼, ¼, ¼) and 0.01 eV of Gaussian smearing. The meta-GGA r²SCAN and the screened hybrid HSE06 each relaxed all the atoms, at a fixed lattice. The learned potential PET-MAD proposed the forms. Each defect is in its lowest held charge, and a group such as OH is whole unless a note says otherwise. A layer's band edges are calculated apart, in the same functional on a k-mesh, and lined up by the potential at its inner atoms. They are the bulk material's, and lack a thin layer's confinement, though a monolayer's are those of the lone sheet. A crystal's have r²SCAN's shift from spin–orbit coupling, which nothing else has, and a glass's lie in the tails of its bands. Against 10 measured activation energies of H₂'s reaction with dangling bonds and of the H's loss, with zero-point terms, HSE06 was 0.35 eV off on average (16% of their size). That missed our marks, but beat predicting no change between like cases. The others' mean misses were: HISS 0.36 eV (17%), r²SCAN 0.39 eV (18%). At the Si and Ge of a channel, its barriers counted from H₂ in the gas were on average 0.33 eV too low (21%), and its energies to free an H atom 0.48 eV too high (18%). Some of the measured barriers count from H₂ dissolved in the oxide, which could move that first error by 0.1 eV (6%) either way. Those are all in Si, SiGe, SiC or SiO₂, and no other material's, passivant's or step's energy was checked. r²SCAN's anharmonic X–H stretches were on average 2.6% from 12 measured ones, some of them on free surfaces. That failed our check, as it did no better between like cases than predicting no change. Against 10 measured levels of dangling bonds at Si and SiC under SiO₂, HSE06 was 0.58 eV off on average (28% of the gap). That failed our check, as it did no better between like cases than predicting no change. On Si its +1/0 levels were on average 0.31 eV too low (28%), and its 0/−1 levels 0.13 eV too high (12%). On SiC those of a C adatom over a second-layer C, which may not be the measured centre, were 2.01 eV too high (62%). Against 46 measured levels of main-group defects in bulk crystals, placed in the middle of such stacks' channels, HSE06 gave a value for 43, and was 0.13 eV off on average (7% of the gap). That missed our marks, but beat predicting no change between like cases. Against 24 measured levels of transition metals placed likewise, HSE06 was 0.18 eV off on average (13% of the gap). That passed our check. Against 9 measured levels in insulators, which are less surely assigned, HSE06 gave a value for 7, and was 0.54 eV off on average (8% of the insulator's calculated gap), mostly too low. That missed our marks, but beat predicting no change between like cases. Against 36 measured valence offsets at insulators, HSE06 was 0.73 eV off on average (36% of their size), mostly too low. That missed our marks, but beat predicting no change between like cases. HSE06's isotropic hyperfine couplings were a median of 22% from 9 measured ones. That missed our marks, but beat predicting no change between like cases."], "members": [{"member": "F", "note": "At mid-gap HSE06 has the charge −1 when bare, and 0 with the passivant. The stack was built round an H atom at this site, so a larger passivant may have less room than one that was there as the insulator grew.", "HSE06": 1.73, "HISS": 1.77, "r²SCAN": 1.78}, {"member": "H", "note": "At mid-gap HSE06 has the charge −1 when bare, and 0 with the passivant.", "HSE06": 3.79, "HISS": 3.94, "r²SCAN": 3.66}], "agreement": {"margin": 0.05, "all methods": {"on_each_member's_sign": {"agree": 2, "disagree": 0}, "on_each_pair's_order": {"agree": 1, "disagree": 0}}, "HISS against HSE06": {"on_each_member's_sign": {"agree": 2, "disagree": 0}, "on_each_pair's_order": {"agree": 1, "disagree": 0}, "mean_difference": 0.095, "mean_absolute_difference_as_percent_of_the_mean_size": 3.4, "mean_absolute_difference_in_changes_between_members_as_percent_of_their_mean_size": 5.3}, "r²SCAN against HSE06": {"on_each_member's_sign": {"agree": 2, "disagree": 0}, "on_each_pair's_order": {"agree": 1, "disagree": 0}, "mean_difference": -0.04, "mean_absolute_difference_as_percent_of_the_mean_size": 3.3, "mean_absolute_difference_in_changes_between_members_as_percent_of_their_mean_size": 8.7}}}, {"quantity": "the energy that passivation takes up, in eV, with atoms exchanged with their elements and the Fermi level at mid-gap in Si", "methods_and_checks": ["Plane-wave PAW DFT, with waves that fade out about a cutoff of 510 eV and end at 561, the one k-point (¼, ¼, ¼) and 0.01 eV of Gaussian smearing. The meta-GGA r²SCAN and the screened hybrid HSE06 each relaxed all the atoms, at a fixed lattice. The learned potential PET-MAD proposed the forms. Each defect is in its lowest held charge, and a group such as OH is whole unless a note says otherwise. A layer's band edges are calculated apart, in the same functional on a k-mesh, and lined up by the potential at its inner atoms. They are the bulk material's, and lack a thin layer's confinement, though a monolayer's are those of the lone sheet. A crystal's have r²SCAN's shift from spin–orbit coupling, which nothing else has, and a glass's lie in the tails of its bands. Against 10 measured activation energies of H₂'s reaction with dangling bonds and of the H's loss, with zero-point terms, HSE06 was 0.35 eV off on average (16% of their size). That missed our marks, but beat predicting no change between like cases. The others' mean misses were: HISS 0.36 eV (17%), r²SCAN 0.39 eV (18%). At the Si and Ge of a channel, its barriers counted from H₂ in the gas were on average 0.33 eV too low (21%), and its energies to free an H atom 0.48 eV too high (18%). Some of the measured barriers count from H₂ dissolved in the oxide, which could move that first error by 0.1 eV (6%) either way. Those are all in Si, SiGe, SiC or SiO₂, and no other material's, passivant's or step's energy was checked. r²SCAN's anharmonic X–H stretches were on average 2.6% from 12 measured ones, some of them on free surfaces. That failed our check, as it did no better between like cases than predicting no change. Against 10 measured levels of dangling bonds at Si and SiC under SiO₂, HSE06 was 0.58 eV off on average (28% of the gap). That failed our check, as it did no better between like cases than predicting no change. On Si its +1/0 levels were on average 0.31 eV too low (28%), and its 0/−1 levels 0.13 eV too high (12%). On SiC those of a C adatom over a second-layer C, which may not be the measured centre, were 2.01 eV too high (62%). Against 46 measured levels of main-group defects in bulk crystals, placed in the middle of such stacks' channels, HSE06 gave a value for 43, and was 0.13 eV off on average (7% of the gap). That missed our marks, but beat predicting no change between like cases. Against 24 measured levels of transition metals placed likewise, HSE06 was 0.18 eV off on average (13% of the gap). That passed our check. Against 9 measured levels in insulators, which are less surely assigned, HSE06 gave a value for 7, and was 0.54 eV off on average (8% of the insulator's calculated gap), mostly too low. That missed our marks, but beat predicting no change between like cases. Against 36 measured valence offsets at insulators, HSE06 was 0.73 eV off on average (36% of their size), mostly too low. That missed our marks, but beat predicting no change between like cases. HSE06's isotropic hyperfine couplings were a median of 22% from 9 measured ones. That missed our marks, but beat predicting no change between like cases."], "members": [{"member": "F", "note": "At mid-gap HSE06 has the charge −1 when bare, and 0 with the passivant. The stack was built round an H atom at this site, so a larger passivant may have less room than one that was there as the insulator grew.", "HSE06": -0.96, "HISS": -1.12, "r²SCAN": -0.92}, {"member": "H", "note": "At mid-gap HSE06 has the charge −1 when bare, and 0 with the passivant.", "HSE06": -1.53, "HISS": -1.67, "r²SCAN": -1.33}, {"member": "O in place of the N", "note": "At mid-gap HSE06 has the charge −1 when bare, and 0 with the passivant.", "HSE06": -4.09, "HISS": -4.3, "r²SCAN": -3.94}], "agreement": {"margin": 0.05, "all methods": {"on_each_member's_sign": {"agree": 3, "disagree": 0}, "on_each_pair's_order": {"agree": 3, "disagree": 0}}, "HISS against HSE06": {"on_each_member's_sign": {"agree": 3, "disagree": 0}, "on_each_pair's_order": {"agree": 3, "disagree": 0}, "mean_difference": -0.17, "mean_absolute_difference_as_percent_of_the_mean_size": 7.8, "mean_absolute_difference_in_changes_between_members_as_percent_of_their_mean_size": 2.2}, "r²SCAN against HSE06": {"on_each_member's_sign": {"agree": 3, "disagree": 0}, "on_each_pair's_order": {"agree": 3, "disagree": 0}, "mean_difference": 0.13, "mean_absolute_difference_as_percent_of_the_mean_size": 5.9, "mean_absolute_difference_in_changes_between_members_as_percent_of_their_mean_size": 5.1}}}]}